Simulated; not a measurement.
{"formula": "RbNa2AsS4", "space_group": "I-42m", "property": "effective masses", "method": {"name": "r²SCAN+rVV10 without spin–orbit coupling or phonons, as the bare bands' conductivity masses, averaged over each edge's carriers at 300 K", "program": "The DFT code and BoltzTraP2 26.3.1", "known_error": "In our tests against HSE06 with spin–orbit coupling, r²SCAN's mean masses were 8% off for the electrons of 12 semiconductors and 13% off for the holes of nine, which were mostly too light."}, "notes": ["A carrier's mass is the harmonic mean over directions.", "The distance to the next band is the least at one k-point, among the states within 0.1 eV of the edge.", "Coordinates of k are in the reciprocal axes of the conventional cell.", "The remaining notes are on the crystal's structure and ground state.", "The gap in r²SCAN+rVV10 is typically 20 to 30% too narrow, by our tests."], "structure": {"cell": {"a": 7.115, "c": 8.306}, "sites": [["Rb", "2a", 0, 0, 0], ["Na", "4d", 0, 0.5, 0.25], ["As", "2b", 0, 0, 0.5], ["S", "8i", 0.1794, 0.1794, 0.3544]], "relaxed_in": "r²SCAN+rVV10", "starting_structure": "a calculated one from the Alexandria database"}, "values": {"electron_mass_mₑ": 0.8, "electron_masses_by_direction_mₑ": {"in the ab plane": 0.9, "along c": 0.66}, "electron_density_of_states_mass_mₑ": 0.78, "effective_density_of_conduction_states_at_300_K_per_cm3": 1.7e+19, "conduction_bottom_at": "zone-boundary point k = (0, 0, 1)", "distance_to_the_next_conduction_band_eV": 2.26, "hole_mass_mₑ": 2.3, "hole_masses_by_direction_mₑ": {"in the ab plane": 2.6, "along c": 2.0}, "hole_density_of_states_mass_mₑ": 4.5, "effective_density_of_valence_states_at_300_K_per_cm3": 2.4e+20, "valence_top_at": "zone-boundary point k = (0, 0, 1)", "distance_to_the_next_valence_band_eV": 0.01}, "ground_state": {"method": "r²SCAN+rVV10", "program": "dft", "energy_above_hull_meV_per_atom": 8, "magnetic_order": "none"}, "run_times": {"this_property": ["r²SCAN+rVV10 single point with band energies (8 atoms, 75 k-points, bands at 36 k-points): 25 s on 4 vCPUs (Intel Xeon).", "r²SCAN+rVV10 single point with band energies, 4 runs (8 atoms, 75 k-points): from 12 s (bands at 130 k-points) to 22 s (bands at 320 k-points) on 16 vCPUs (AMD EPYC), summing to 68 s.", "BoltzTraP2, band interpolation and Boltzmann transport (8 atoms, 4 bands, 296 irreducible k-points): 4 s on 4 vCPUs (AMD EPYC).", "Together these used 20 vCPU-minutes."]}}